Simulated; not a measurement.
{"formula": "CuCoP2O7", "space_group": "P1", "property": "Bader charges", "method": {"name": "r²SCAN+U (U = 2.3 eV on Co), with Bader's analysis of the density", "program": "our DFT code", "known_error": "In our tests on over 100 crystals, our DFT code's and VASP's mean charges of an element differed by 0.01 e in the median, and by about 0.3 e at most, in perchlorates, where our DFT code's match a calculation with all the electrons."}, "notes": ["Sites are numbered by element in the order of the structure's list, and are given only where an element's atoms differ by 0.05 e or more.", "A Bader charge is not an oxidation state: in a salt it's usually smaller, and in an alloy it also counts how the atoms share the space.", "Our own script averages the atoms' charges, and gives any maximum of the density on a bond between two like atoms of a non-metal or metalloid to those atoms.", "The remaining notes are on the crystal's structure and ground state.", "r²SCAN binds monovalent Cu in oxides too weakly against divalent Cu and the metal, by about 0.1 eV for each Cu atom in our test against measurement. So it makes Cu₂O unstable against CuO and Cu, though the real one is stable.", "r²SCAN+U can choose the wrong magnetic order, or give one to a crystal that really has none."], "caution": "The crystal's structure or ground state is in some doubt; see the notes after the results.", "structure": {"cell": {"a": 4.553, "b": 5.234, "c": 5.409, "alpha": 101.3, "beta": 100.85, "gamma": 101.11}, "sites": [["Cu", "1a", 0, 0, 0], ["Co", "1a", 0.9899, 0.6452, 0.4061], ["P", "1a", 0.4231, 0.512, 0.8951], ["P", "1a", 0.6039, 0.0998, 0.4764], ["O", "1a", 0.2427, 0.3544, 0.0471], ["O", "1a", 0.2398, 0.671, 0.7518], ["O", "1a", 0.2906, 0.9322, 0.3091], ["O", "1a", 0.5322, 0.3079, 0.6959], ["O", "1a", 0.7277, 0.6954, 0.068], ["O", "1a", 0.7883, 0.2534, 0.325], ["O", "1a", 0.7876, 0.9318, 0.6182]], "relaxed_in": "r²SCAN+U (U = 2.3 eV on Co)", "starting_structure": "a calculated one from the Alexandria database"}, "values": {"mean_charges_e": {"Cu": 1.33, "Co": 1.49, "P": 3.9, "O": -1.52}, "charges_of_unlike_sites_e": {"O1": -1.48, "O2": -1.53, "O3": -1.49, "O4": -1.64, "O5": -1.48, "O6": -1.52, "O7": -1.49}, "mean_basin_volumes_Å3": {"Cu": 10.0, "Co": 10.1, "P": 2.7, "O": 13.6}}, "ground_state": {"method": "r²SCAN+U", "program": "our DFT code", "energy_above_hull_meV_per_atom": 25, "magnetic_order": "antiferromagnetic"}, "notes_on_the_results": {"notes": ["The remaining notes are on the crystal's structure and ground state.", "The crystal lies 25 meV per atom above another structure of this formula, one built by analogy with a form of ZnCoP₂O₇, in space group P2_1/c.", "The crystal has moments on Cu, which has no U, and in our tests on such compounds the gap in r²SCAN+U was typically a third of HSE06's."]}, "run_times": {"this_property": ["Our DFT code, r²SCAN+U single point with Bader charges (22 atoms, 168 k-points, spin-polarised): 75 s on 16 vCPUs (AMD EPYC)."]}}